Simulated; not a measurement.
{"formula": "Pd8PtGe2", "space_group": "C2/m", "property": "optical response and colour of a metal", "method": {"name": "r²SCAN", "program": "dft", "known_error": "In our tests on 21 metals, its reflectance near 633 nm missed the measured one by 4 percentage points in the median, but by 19 to 28 in copper, TiN and AuAl₂, and in an earlier test by 38 in VN."}, "notes": ["The spectrum is that of independent particles, without local fields or spin–orbit coupling. The free electrons' damping isn't calculated, but taken as 0.1 eV. The transitions between bands are smeared by 0.1 eV, and their lifetimes, which would smooth peaks and dips, are left out.", "A reflectance is a flat surface's at normal incidence, and the colour is that of its mirror reflection in daylight. They and ε are means over polarisations. The film is free-standing and has that mean ε, and the sunlight is AM1.5G. The sphere is far smaller than the wavelength, and a value for a range is a mean over photon energy.", "The lowest plasmon is taken as the first energy at which ε₁ rises through zero with an ε₂ under 2, or under 5 if that zero is sharp."], "values": {"unscreened_plasma_energy_of_free_electrons_eV": 4.15, "least_unscreened_plasma_energy_over_polarisations_eV": 3.55, "polarisation_of_plasmon_and_onset": "in the direction in which the crystal conducts best", "lowest_plasmon_eV": null, "interband_onset_eV": null, "reflectance_percent": {"450 nm": 55, "550 nm": 59, "633 nm": 63, "650 nm": 64}, "permittivity_at_633_nm": {"ε1": -8.9, "ε2": 19}, "interband_ε2": {"0.5 eV": 113, "0.75 eV": 65, "1 eV": 47, "1.25 eV": 34, "1.5 eV": 26, "2 eV": 18, "3 eV": 11, "5 eV": 5.9}, "plasmonic_quality_−ε1/ε2_at_633_nm": 0.47, "colour_CIELAB": {"L*": 82, "a*": 1, "b*": 5, "C*": 5}, "sunlight_absorbed_by_an_opaque_piece_percent": 34, "daylight_through_a_10_nm_film_percent": 26, "width_of_hyperbolic_range_eV": 0.0, "absorption_of_a_small_sphere_in_water_um2_per_um3": {"400 to 700 nm": 18, "700 to 1350 nm": 4.2}, "mean_interband_ε2_from_800_to_2500_nm": 52}, "structure": {"cell": {"a": 13.974, "b": 4.01, "c": 6.406, "beta": 113.07}, "sites": [["Pd", "4i", 0.1013, 0, 0.4692], ["Pd", "4i", 0.1761, 0, 0.9347], ["Pd", "4i", 0.3343, 0, 0.7545], ["Pd", "4i", 0.4626, 0, 0.2585], ["Pt", "2a", 0, 0, 0], ["Ge", "4i", 0.299, 0, 0.3286]], "relaxed_in": "r²SCAN", "starting_structure": "a calculated one from the Alexandria database"}, "ground_state": {"method": "r²SCAN", "program": "dft", "energy_above_hull_meV_per_atom": 35, "magnetic_order": "none"}, "notes_on_the_results": {"notes": ["The free electrons' plasma energy is 4.15 eV (4.5 along b, 4.4 at 49° from a and 3.6 at 26° from c). The plasmon is given for light polarised in the direction in which the crystal conducts best. That polarisation's ε₁ first rises through zero at 7.28 eV, but with an ε₂ of 3.7 that is too damped to count as a plasmon. With such a loss a zero counts only if its width is under a fifth of its energy, and this one's width is 5.78 eV. That polarisation has no plasmon up to 24 eV.", "For light polarised in the direction in which the crystal conducts best, the ε₂ of the transitions between bands is already over 1 at 0.3 eV, the lowest energy that is looked at, so no onset is given.", "At 633 nm, depending on the polarisation, the reflectance runs from 60 to 65%, a contrast of 6 points by the unrounded values.", "The absorption of a small sphere of it in water has no strong, clear peak between 0.5 and 5 eV, but rises to 74 μm² per μm³ by 5 eV. The sphere's plasmon needs ε₁ near −3.5 and a small ε₂.", "From 7.29 eV to 8 eV, the highest that is looked at, ε₁ is negative for one polarisation and positive for another, and that is the widest of several such stretches. But to count as hyperbolic it has to be larger in size than ε₂ in both, and no such range is 0.05 eV wide. Within that stretch it comes nearest at 7.53 eV, where ε is −0.23 + 3.6i at 16° from a and 0.23 + 3.7i along b."]}, "run_times": {"this_property": ["r²SCAN single point with independent-particle optics (11 atoms, 384 k-points, 193 bands, k·p interpolation between the k-points): 74 s on 16 vCPUs (AMD EPYC)."]}}